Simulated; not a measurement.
{"step": "Ir(EtCp)(chd)* + O* → Ir(cyclo[CH2CHCHCHCHCH])(EtCp)* + OH*", "abbreviations": {"EtCp": "ethylcyclopentadienyl, C7H9", "chd": "1,3-cyclohexadiene, C6H8"}, "face": "Ir(111)", "about": "Part of a network of reactions for the thermal atomic layer deposition of Ir on itself. The slab was cut from the crystal at rev-vdW-DF2's lattice (a = 3.859 Å), and is 11.1 Å thick, with its lowest 67% of atoms held. In rev-vdW-DF2's tests of this slab with Cl, CO and an adatom, a finer k-mesh than the energies' moved an energy of adsorption by up to 0.02 eV (1.0%), a wider cell (where the site was the same) by 0.05 eV (2.3%), and more held layers by 0.06 eV (2.9%), where the percentages are of those energies' mean size.", "method": "Plane-wave PAW DFT in our DFT code. rev-vdW-DF2 made the structures and vibrations, from starts that learned potentials proposed, and r²SCAN+rVV10, optB88-vdW and RPBE are single points on those structures. optB88-vdW is close kin to rev-vdW-DF2, so their agreement shows little, and RPBE has no dispersion, so it binds large fragments too weakly. A star marks what is adsorbed. Each fragment is alone in its cell on a clean face, where a film that grows is crowded and rough. Energies are electronic, with no zero-point energy unless they say so. The slab is Ir150, with its lowest 100 atoms held, in a cell of 1.61 nm² by 32.5 Å, with a dipole correction. Its k-mesh is 2×2 shifted for structures and 3×3 shifted for energies, which are extrapolated from a Gaussian smearing of 0.2 eV. Each energy had a search for lower electronic states. rev-vdW-DF2's also tested for a magnet, and the other methods have spin only where it found one. Wavenumbers are with the slab held still, so by the reduced mass the stretch of a bond to one of its atoms is too low, by up to about half where that atom is much the lighter. Reactants and products are each at their lowest found, and apart, from runs that aren't among those timed here. For a metal complex that any cycle doses, a whole silane, H2, O2, O3 and N2O, that is only among the forms in which it lands from the gas. Atoms count as bonded within 1.22 times the sum of their covalent radii plus 0.1 Å, and hollows of different stacking aren't told apart.", "search": "The learned potential PET-MAD began 18 scans and 40 guesses with the bonds half made, and refined the lowest, which it also tried at 24 other places. Another learned potential climbed from 32 copies of the lowest tops. DFT tried 3 of the lowest paths, and a lower one may exist. Moves between sites and conformers are taken to be faster than the step. One calculator jumped between all these structures, which is the likely cause of any warning on its trajectory's energy.", "known_errors": ["Against 15 barriers of small molecules on Ru, Rh, Ir and NiAl, derived from measurements (three are those of functionals that match molecular beams, one of them RPBE), the mean absolute error was 0.41 eV (46% of the mean size) in rev-vdW-DF2, 0.50 (55%) in r²SCAN+rVV10, 0.35 (39%) in optB88-vdW and 0.16 (18%) in RPBE. On average rev-vdW-DF2 put the 7 from the gas 0.56 eV (77%) too low, the 5 splittings on the surface 0.29 eV (31%) too low and the 3 recombinations 0.28 eV (22%) too high. In rev-vdW-DF2, 29 differences between them of over 0.2 eV (0.87 on average) were 58% off, and 86% had the right sign. So rev-vdW-DF2 missed our pass mark (0.2 eV and 25%, with differences under 50% off and 85% right in sign). RPBE met it. Trends between faces are barely tested. No measured case had a halogen, a precursor or a large ligand, or was on Mo or a silicide.", "In all 26 whole reactions that were checked against tabulated enthalpies (of metal halides, carbonyls and RuO₄), all four methods put the way from the gaseous precursor to the film too far uphill, by a mean 1.6 to 1.9 eV a molecule (47% to 57% of the mean size). Their spread doesn't show this error, and how it's shared among the steps is unknown.", "A random 162 steps were searched again on PET-MAD alone, about three times as hard and from another seed. In rev-vdW-DF2 its top was over 0.1 eV lower (about 14% of a typical barrier) in 24, and that much higher in 11. Only 10 of the lower ones were converged saddles that lead to the products, and those were at most 0.5 eV lower.", "As a test of the program alone, VASP made r²SCAN+rVV10 single points on the same structures for 1099 steps of smaller fragments without spin. Its barriers differed from our DFT code's by a mean 0.004 eV (0.6% of their mean size), and by at most 0.03."], "outcome": "The top is a saddle that was converged on DFT's forces, with a negative curvature along its mode. DFT relaxations from its two sides gave the structures before and after it. Those could stop at 0.05 eV/Å, so either may be a shelf and no true minimum.", "top_above_the_reactants_eV": {"rev-vdW-DF2": 1.29, "r²SCAN+rVV10": 1.52, "optB88-vdW": 1.26, "RPBE": 0.86, "range": "0.66 eV, 54% of their mean size (0.26 eV without RPBE)"}, "reaction_energy_eV": {"rev-vdW-DF2": -2.41, "r²SCAN+rVV10": -2.65, "optB88-vdW": -2.26, "RPBE": -1.33, "range": "1.32 eV, 61% of their mean size (0.39 eV without RPBE)", "signs": "agree"}, "rates": {"about": "By transition-state theory, at kT/h over the highest in free energy of the top and the two sides, with no tunnelling, diffusion or count of equivalent paths. Where two fragments meet, a constant is per site, and is to be multiplied by both coverages. The adsorbate's atoms vibrate harmonically on a rigid slab, with imaginary modes and those under 50 cm⁻¹ raised to that, which understates the entropy of what is loosely bound.", "°C": [200, 300, 400], "forward": {"rev-vdW-DF2_zero_point_change_to_the_top_eV": -0.11, "rev-vdW-DF2_prefactor_over_the_top_at_300_°C_per_s": "5.8e+13", "log10_rate_constant_per_s": {"rev-vdW-DF2": [1.1, 3.4, 5.0], "r²SCAN+rVV10": [-1.4, 1.4, 3.3], "optB88-vdW": [1.4, 3.6, 5.2], "RPBE": [5.7, 7.2, 8.2], "range": [7.1, 5.8, 4.9], "range_without_RPBE": [2.8, 2.2, 1.9]}}, "backward": {"rev-vdW-DF2_zero_point_change_to_the_top_eV": -0.14, "rev-vdW-DF2_prefactor_over_the_top_at_300_°C_per_s": "2.2e+14", "log10_rate_constant_per_s": {"rev-vdW-DF2": [-23.7, -17.0, -12.3], "r²SCAN+rVV10": [-28.7, -21.1, -15.8], "optB88-vdW": [-21.8, -15.4, -10.9], "RPBE": [-7.6, -3.7, -0.9], "range": [21.1, 17.4, 14.9], "range_without_RPBE": [6.9, 5.7, 4.9]}}}, "in_rev-vdW-DF2": {"apart": {"Ir(EtCp)(chd)*": "C to 1 Ir", "O*": "O to 3 Ir", "Ir(cyclo[CH2CHCHCHCHCH])(EtCp)*": "Ir to 3 Ir; C to 1 Ir (×4)", "OH*": "O to 2 Ir"}, "along_the_path": {"before": {"eV_against_the_top_on_the_structures_mesh": -1.0, "parting_C27–H29_Å": 1.1, "forming_H29–O32_Å": 2.43, "bonded": "O to 3 Ir"}, "top": {"eV_against_the_top_on_the_structures_mesh": 0.0, "parting_C27–H29_Å": 1.43, "forming_H29–O32_Å": 1.17, "bonded": "O to 2 Ir"}, "after": {"eV_against_the_top_on_the_structures_mesh": -0.93, "parting_C27–H29_Å": 3.4, "forming_H29–O32_Å": 0.98, "bonded": "O to 2 Ir"}}, "at_the_top": {"bonds_to_the_slab_Å": {"O32–Ir(s)": [2.12, 2.12]}, "own_bonds_Å": {"C2–C6": 1.53, "Ir1–C9": 2.27, "C6–C9": 1.5, "Ir1–C10": 2.22, "C9–C10": 1.44, "Ir1–C12": 2.19, "C10–C12": 1.44, "Ir1–C14": 2.21, "C12–C14": 1.43, "Ir1–C16": 2.21, "C9–C16": 1.44, "C14–C16": 1.44, "Ir1–C18": 2.16, "Ir1–C20": 2.15, "C18–C20": 1.43, "Ir1–C22": 2.19, "C20–C22": 1.44, "C22–C24": 1.52, "C24–C27": 1.53, "Ir1–C30": 2.18, "C18–C30": 1.44, "C27–C30": 1.44, "H29–O32": 1.17}, "bader_charge_e": -0.11, "bader_charges_e": {"Ir1": 0.55, "C2": 0.03, "C6": 0.06, "C9": -0.05, "C10": -0.1, "C12": -0.1, "C14": -0.1, "C16": -0.1, "C18": -0.09, "C20": -0.09, "C22": -0.09, "C24": 0.07, "C27": -0.11, "C30": -0.12, "O32": -0.88}, "work_function_eV": {"clean": 5.75, "with_it": 4.03}, "d_band_centre_of_the_bonded_atoms_when_clean_eV": -2.13, "largest_move_of_a_slab_atom_Å": 0.06, "wavenumbers_cm-1": "1119i 18 23 36 44 58 62 77 91 115 134 153 213 219 240 251 287 333 338 356 375 387 400 427 475 495 556 567 574 583 610 627 761 793 809 819 823 849 860 871 882 889 892 901 911 944 969 987 993 1001 1015 1031 1041 1042 1053 1056 1085 1101 1109 1147 1191 1195 1206 1247 1268 1277 1298 1336 1351 1352 1362 1373 1384 1402 1406 1420 1434 1443 1447 1454 2795 2889 2895 2919 2936 2985 2998 2999 3005 3056 3063 3089 3107 3139 3148 3157", "structure_Å": "Ir1 0.00 0.00 4.82; C2 3.76 0.11 3.91; H3 3.11 0.98 3.69; H4 4.60 0.15 3.19; H5 4.18 0.23 4.92; C6 3.00 -1.20 3.75; H7 3.68 -2.05 3.94; H8 2.67 -1.31 2.70; C9 1.81 -1.36 4.65; C10 1.66 -0.88 6.00; H11 2.39 -0.29 6.55; C12 0.39 -1.34 6.51; H13 0.00 -1.16 7.51; C14 -0.26 -2.09 5.48; H15 -1.22 -2.58 5.55; C16 0.61 -2.06 4.32; H17 0.39 -2.53 3.36; C18 0.09 1.65 3.45; H19 0.95 1.83 2.80; C20 0.02 2.15 4.79; H21 0.86 2.69 5.22; C22 -1.14 1.74 5.53; H23 -1.14 1.93 6.61; C24 -2.48 1.73 4.83; H25 -3.25 1.29 5.48; H26 -2.82 2.76 4.59; C27 -2.32 0.89 3.57; H28 -2.93 -0.02 3.47; H29 -3.00 1.55 2.50; C30 -0.99 0.79 3.05; H31 -0.82 0.14 2.16; O32 -3.50 1.95 1.52; Ir(s) -2.27 2.84 0.05; Ir(s) -3.67 0.44 0.03"}}, "notes": ["Ir(EtCp)(chd)* is taken as it lands from the gas, with no full bond from its Ir to the slab. A form with one may be much lower, and may be the one in which it lands on another face.", "Whatever has over nine atoms other than H is in a wider cell than the rest. Each energy is taken against its own cell's clean slab."], "doubts": ["Some of these results are doubtful; see the notes after them."], "notes_on_the_results": {"doubts": ["Ir(cyclo[CH2CHCHCHCHCH])(EtCp)* has a ring that lies on the slab, and holds its Ir by only one carbon, so it's well on the way to splitting."]}, "run_times": ["a search for a fragment's poses with the learned potential PET-MAD (181 atoms): 1,815 s on 16 vCPUs (AMD EPYC).", "a search for a step's saddles with the learned potential PET-MAD (182 atoms): 4,204 s on 16 vCPUs (AMD EPYC).", "rev-vdW-DF2 search for a saddle and its ends in our DFT code, with the learned potential PET-MAD choosing the steps, 2 runs (182 atoms): 3,537 to 9,341 s each on 16 vCPUs (AMD EPYC).", "rev-vdW-DF2 relaxation of a slab in our DFT code (150 atoms): 177 s on 16 vCPUs (AMD EPYC).", "a run of our DFT code that needed more memory, 2 runs (150 to 182 atoms): 257 to 428 s each on 16 vCPUs (AMD EPYC).", "rev-vdW-DF2 single point on a slab in our DFT code, with a search for lower electronic states, 2 runs (150 to 182 atoms): 979 to 1,171 s each on 32 vCPUs (AMD EPYC).", "r²SCAN+rVV10 single point on a slab in our DFT code, with a search for lower electronic states, 2 runs (150 to 182 atoms): 796 to 1,363 s each on 16 vCPUs (AMD EPYC).", "optB88-vdW single point on a slab in our DFT code, with a search for lower electronic states, 2 runs (150 to 182 atoms): 234 to 514 s each on 16 vCPUs (AMD EPYC).", "RPBE single point on a slab in our DFT code, with a search for lower electronic states, 2 runs (150 to 182 atoms): 158 to 306 s each on 16 vCPUs (AMD EPYC).", "rev-vdW-DF2 single point on a slab in our DFT code, with a search for lower electronic states (150 atoms): 92 s on 16 vCPUs (AMD EPYC).", "searches for saddles and their ends with a learned potential, and not DFT (182 atoms): 52 s on one shared H100.", "rev-vdW-DF2 force constants of an adsorbate by finite differences in our DFT code, 6 runs (182 atoms): 2,466 to 3,912 s each on 16 vCPUs (AMD EPYC)."]}